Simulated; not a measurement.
{"formula": "C16H8Fe3N2O8S2", "space_group": "P-1", "property": "relaxed structure and formation energy", "method": {"name": "r²SCAN+rVV10", "program": "dft", "known_error": "On molecular and organic crystals with hydrogen in our tests, none with a Hubbard U, it put 14 formation energies 0.1 eV per atom below their measured enthalpies, and made volumes 5% too small, on average. Its competing phases and elements may have used any of our builds. Put on one zero, their energies agreed within 0.13 meV per atom in nine of ten, but about one magnetic run in fifty ended in another state."}, "notes": ["The hull is built from a list of measured and predicted phases of these elements, in the same method. Most of those were relaxed by a learned potential and then loosely by DFT, which in a few left the potential's cell as it was.", "In our tests the cohesive energies of 22 transition metals missed by 0.4 eV per atom on average, and a compound carries its elements' errors in proportion.", "The formation energy leaves out zero-point energy, which matters with so much hydrogen, and in our tests those of compounds rich in N–H bonds lay 0.06 to 0.19 eV per atom below their measured enthalpies.", "The cohesive energy is relative to free atoms, and not to free molecules.", "An organic compound can lie far above the hull and still keep, since its bonds change only over high barriers.", "The groups are judged by their atoms' distances, and leave out bonds to metals.", "A label such as N1 counts that element's sites, in the structure's order.", "Our list of phases has no other structure of this formula, so none was compared."], "caution": "Some of these results are doubtful; see the notes after them.", "values": {"formation_energy_eV_per_atom": -0.377, "energy_above_hull_meV_per_atom": 297, "cohesive_energy_eV_per_atom": 5.39, "band_gap_eV": 1.35, "gap_is_direct": false, "least_direct_gap_eV": 1.37, "density_g_per_cm3": 2.0, "volume_Å3_per_atom": 12.49, "magnetic_order": "none", "covalent_groups_of_non_metals_per_formula_unit": {"C8H8N2": 1, "CO": 8}, "dimensions_of_bonding": 0, "is_polar": false, "nearest_neighbours_Å": {"N–H": 1.02, "H–C": 1.08, "C–O": 1.14, "N–C": 1.35, "Fe–C": 1.75, "Fe–S": 2.24}, "neighbours": {"N1": "1 H at 1.02 Å and 2 C at 1.35 and 1.37 Å (C–N–C 114°)", "N2": "3 C (1 at 1.36, 1 at 1.38 and 1 at 1.42 Å)", "H1, H3, H4, H5, H6, H7 and H8": "1 C at 1.08 to 1.09 Å", "H2": "1 N at 1.02 Å, facing 1 S at 2.42 Å (N–H···S 162°)", "Fe1": "3 C (2 at 1.76 and 1 at 1.92 Å), 2 S at 2.24 and 2.25 Å and 1 Fe at 2.62 Å [FeC₃S₂ square pyramid]", "Fe2": "3 C (1 at 1.75, 1 at 1.76 and 1 at 1.77 Å), 2 S at 2.24 and 2.27 Å and 2 Fe at 2.58 and 2.62 Å", "Fe3": "3 C (1 at 1.75, 1 at 1.77 and 1 at 1.78 Å), 2 S at 2.24 Å and 1 Fe at 2.58 Å [FeC₃S₂ square pyramid]", "C1, C2, C6, C11, C13, C14, C15 and C16": "1 O at 1.14 to 1.15 Å and 1 Fe at 1.75 to 1.78 Å (O–C–Fe 171 to 179°)", "C3": "2 N at 1.35 and 1.36 Å (103° apart) and 1 Fe at 1.92 Å", "C4": "3 H at 1.09 Å and 1 C at 1.48 Å", "C5 and C7": "1 N at 1.37 to 1.42 Å and 2 C at 1.37 to 1.48 Å", "C8": "1 H at 1.08 Å, 1 C at 1.35 Å and 1 N at 1.38 Å (C–C–N 120°)", "C9, C10 and C12": "1 H at 1.08 Å and 2 C at 1.35 to 1.42 Å (C–C–C 119 to 121°)", "O1, O2, O3, O4, O5, O6, O7 and O8": "1 C at 1.14 to 1.15 Å", "S1 and S2": "3 Fe at 2.24 to 2.27 Å"}, "lowest_mixture_of_other_formulas": [{"formula": "NH4HCO3", "space_group": "Pccn", "share_of_atoms": 0.385, "formation_energy_eV_per_atom": -0.965, "structure_is_from": "the Materials Project"}, {"formula": "C", "share_of_atoms": 0.359}, {"formula": "Fe2O3", "space_group": "R-3c", "share_of_atoms": 0.128, "formation_energy_eV_per_atom": -1.735, "structure_is_from": "the Materials Project"}, {"formula": "FeS2", "space_group": "Pnnm", "share_of_atoms": 0.077, "formation_energy_eV_per_atom": -0.57, "structure_is_from": "the Materials Project"}, {"formula": "C3H3O3N3", "space_group": "C2/c", "share_of_atoms": 0.051, "formation_energy_eV_per_atom": -0.711, "structure_is_from": "the Materials Project"}], "energy_above_that_mixture_meV_per_atom": 297}, "structure": {"cell": {"a": 8.797, "b": 10.737, "c": 11.48, "alpha": 109.06, "beta": 105.01, "gamma": 94.29}, "sites": [["N", "2i", 0.0539, 0.2262, 0.4774], ["N", "2i", 0.1564, 0.4268, 0.6031], ["H", "2i", -0.0363, 0.1442, 0.2159], ["H", "2i", -0.0062, 0.1307, 0.4431], ["H", "2i", 0.0715, 0.2868, 0.2115], ["H", "2i", 0.1725, 0.1594, 0.2433], ["H", "2i", 0.1968, 0.5504, 0.7958], ["H", "2i", 0.2547, 0.5133, 0.3675], ["H", "2i", 0.3201, 0.7477, 0.7668], ["H", "2i", 0.3525, 0.73, 0.5519], ["Fe", "2i", 0.0601, 0.2598, 0.7428], ["Fe", "2i", 0.2313, 0.1747, 0.9154], ["Fe", "2i", 0.4349, 0.1848, 0.7908], ["C", "2i", 0.0339, 0.1416, 0.9185], ["C", "2i", 0.023, 0.6014, 0.1858], ["C", "2i", 0.0868, 0.3086, 0.602], ["C", "2i", 0.0762, 0.2149, 0.2604], ["C", "2i", 0.1, 0.2852, 0.3997], ["C", "2i", 0.1294, 0.8401, 0.3422], ["C", "2i", 0.1677, 0.4146, 0.4791], ["C", "2i", 0.2107, 0.5478, 0.7046], ["C", "2i", 0.241, 0.5257, 0.4615], ["C", "2i", 0.2775, 0.6543, 0.6857], ["C", "2i", 0.2973, 0.0317, 0.9375], ["C", "2i", 0.2948, 0.6441, 0.563], ["C", "2i", 0.3141, 0.2825, 0.0782], ["C", "2i", 0.3816, 0.7271, 0.0906], ["C", "2i", 0.4581, 0.2285, 0.6613], ["C", "2i", 0.5072, 0.0306, 0.758], ["O", "2i", 0.0812, 0.5124, 0.1416], ["O", "2i", 0.0889, 0.8936, 0.0738], ["O", "2i", 0.2516, 0.9085, 0.399], ["O", "2i", 0.2627, 0.6696, 1.0151], ["O", "2i", 0.3354, 0.935, 0.9485], ["O", "2i", 0.3677, 0.3545, 0.1831], ["O", "2i", 0.4477, 0.0694, 0.2623], ["O", "2i", 0.4681, 0.2597, 0.5768], ["S", "2i", 0.18, 0.0798, 0.6984], ["S", "2i", 0.3101, 0.3523, 0.8697]], "relaxed_in": "r²SCAN+rVV10", "before_relaxation": {"source": "a measured one from the Crystallography Open Database", "space_group": "P-1", "cell": {"a": 8.972, "b": 11.125, "c": 12.061, "alpha": 108.48, "beta": 107.61, "gamma": 96.45}, "sites": [["N", "2i", 0.0624, 0.2252, 0.4745], ["N", "2i", 0.1555, 0.4244, 0.5935], ["H", "2i", 0.0036, 0.1594, 0.2245], ["H", "2i", 0.012, 0.144, 0.443], ["H", "2i", 0.1404, 0.2712, 0.2401], ["H", "2i", 0.1841, 0.1539, 0.2783], ["H", "2i", 0.1881, 0.5554, 0.7651], ["H", "2i", 0.2797, 0.5131, 0.3952], ["H", "2i", 0.3046, 0.7305, 0.739], ["H", "2i", 0.3564, 0.7098, 0.5553], ["Fe", "2i", 0.0542, 0.2587, 0.7253], ["Fe", "2i", 0.2221, 0.1839, 0.9011], ["Fe", "2i", 0.4268, 0.195, 0.7911], ["C", "2i", 0.0227, 0.154, 0.9021], ["C", "2i", 0.0279, 0.6089, 0.2055], ["C", "2i", 0.0835, 0.3076, 0.5909], ["C", "2i", 0.1107, 0.2103, 0.2754], ["C", "2i", 0.1171, 0.282, 0.4038], ["C", "2i", 0.1426, 0.845, 0.3656], ["C", "2i", 0.1796, 0.4107, 0.48], ["C", "2i", 0.2043, 0.546, 0.6904], ["C", "2i", 0.2593, 0.5211, 0.4681], ["C", "2i", 0.2747, 0.6491, 0.675], ["C", "2i", 0.2822, 0.0441, 0.928], ["C", "2i", 0.3049, 0.637, 0.5628], ["C", "2i", 0.3131, 0.2938, 0.0615], ["C", "2i", 0.3858, 0.7182, 0.0803], ["C", "2i", 0.4653, 0.2421, 0.6719], ["C", "2i", 0.4925, 0.0436, 0.7588], ["O", "2i", 0.0839, 0.5293, 0.1617], ["O", "2i", 0.0993, 0.8737, 0.0892], ["O", "2i", 0.2656, 0.9119, 0.4224], ["O", "2i", 0.2693, 0.6648, 0.9983], ["O", "2i", 0.3154, 0.9526, 0.9421], ["O", "2i", 0.369, 0.3659, 0.1625], ["O", "2i", 0.4685, 0.0518, 0.2625], ["O", "2i", 0.486, 0.2744, 0.5966], ["S", "2i", 0.1678, 0.0873, 0.6923], ["S", "2i", 0.3069, 0.3557, 0.8574]]}}, "measured": ["Measured at 296 K: a = 8.972 Å, b = 11.125 Å, c = 12.061 Å, α = 108.48°, β = 107.61° and γ = 96.45° (Yang et al., Acta Crystallographica C, 2014; COD 2019539). The relaxed volume is 8.0% smaller. In the measured cell, the relaxed fractional coordinates put the farthest atom 0.68 Å from its measured place."], "notes_on_the_results": {"notes": ["DFT reaches this structure both by itself and after a learned potential has taken the relaxation's first steps. No distortion of lower symmetry was looked for, except any that an order of spins or orbitals brings, so the crystal may be unstable against one.", "Its volume ends 8% smaller than in the measured structure from which it began. The calculation leaves out thermal and zero-point expansion.", "The strongest bonds, judged by their lengths, form separate Fe₃C₁₆O₈N₂H₈S₂ groups, and the shortest contact between those is H–O at 2.31 Å. Between atoms other than H it is O–O at 2.88 Å.", "The formation energy is relative to N₂ molecules, H₂ molecules, ferromagnetic bcc Fe, graphite, O₂ molecules and orthorhombic S₈.", "The FeS₂ in the mixture lies 7 meV per atom below its usual form, which is in space group Pa-3 (COD 7700358).", "No moments survive from a start with parallel spins.", "The band gap is indirect, from the zone-boundary point k = (0, 0.5, 0) to the zone-boundary point k = (0.5, 0.5, −0.5). The least direct gap lies at the zone-boundary point k = (0.5, 0.5, −0.5). Here k is in the reciprocal axes of the conventional cell.", "In our tests on crystals of molecules, so narrow a gap in r²SCAN+rVV10 was typically 40 to 50% narrower than HSE06's."]}, "run_times": {"relaxation_and_ground_state": ["The learned potential PET-OMat, first guess at the structure, which DFT may not use (78 atoms): 37 s on 4 vCPUs (AMD EPYC).", "r²SCAN+rVV10 single point, 2 runs (78 atoms, 12 k-points, spin-polarised): 41 s each on 16 vCPUs (Intel Xeon).", "r²SCAN+rVV10 relaxation, 5 runs (78 atoms): from 12 s (12 k-points, 2 steps) to 96 s (12 k-points, 18 steps) on 16 vCPUs (Intel Xeon), summing to 4.0 min.", "r²SCAN+rVV10 single point with band energies, 2 runs (78 atoms, 12 k-points): 32 s (bands at 54 k-points) and 44 s (bands at 74 k-points) on 16 vCPUs.", "Together these used 1.8 vCPU-hours."]}}